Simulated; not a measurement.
{"formula": "Ba2Zn3F10", "space_group": "C2/m", "property": "lattice thermal conductivity", "of": {"temperature_K": 300}, "method": {"name": "harmonic phonons by finite displacements in r²SCAN", "program": "Our DFT code for the forces and phonopy 4.13 for the interpolation, with our own scripts for the force constants and sums", "known_error": "In our tests of r²SCAN, 11 of 136 crystals with a measured structure had an imaginary mode, and in 7 crystals whose lowest mode was at 20i to 73i cm⁻¹, VASP's lay within 9 cm⁻¹ of it."}, "notes": ["Wavevectors q are in the reciprocal axes of the conventional cell.", "The remaining notes are on the crystal's structure and ground state.", "The gap of a halide in r²SCAN is typically 25 to 35% too narrow, by our tests."], "caution": "Some of these results are doubtful; see the notes after them.", "structure": {"cell": {"a": 18.675, "b": 5.997, "c": 7.841, "beta": 111.48}, "sites": [["Ba", "4i", 0.1151, 0, 0.7206], ["Ba", "4i", 0.2197, 0, 0.314], ["Zn", "4g", 0, 0.2426, 0], ["Zn", "4i", 0.3238, 0, 0.9789], ["Zn", "4i", 0.4258, 0, 0.5468], ["F", "4e", 0.25, 0.25, 0], ["F", "4h", 0, 0.2754, 0.5], ["F", "4i", 0.0153, 0, 0.1868], ["F", "4i", 0.2628, 0, 0.7145], ["F", "4i", 0.3653, 0, 0.253], ["F", "4i", 0.4802, 0, 0.8188], ["F", "8j", 0.1123, 0.2365, 0.0314], ["F", "8j", 0.1495, 0.2597, 0.4751]], "relaxed_in": "r²SCAN", "starting_structure": "a calculated one from the Materials Project"}, "values": {"conductivity_W_per_m_K": null}, "ground_state": {"method": "r²SCAN", "program": "our DFT code", "energy_above_hull_meV_per_atom": 0, "magnetic_order": "none"}, "notes_on_the_results": {"notes": ["No conductivity was calculated, since the Boltzmann equation needs every phonon to be real.", "There are imaginary modes at 2 of the 6 wavevectors that were calculated. The lowest calculated mode is 38i cm⁻¹ at the zone-boundary point q = (1, 0, 0). It has 79% of its kinetic energy on F and 18% on Ba. F moves furthest. So the crystal would distort at 0 K, unless zero-point motion prevents it. Heat can make such a structure stable, which harmonic phonons can't show."]}, "run_times": {"this_property": ["Our DFT code, r²SCAN single point, 234 runs: from 12 s (30 atoms, 48 k-points) to 1.8 min (60 atoms, 24 k-points) on 16 vCPUs, summing to 1.8 h.", "Our DFT code, r²SCAN DFPT permittivity and Born charges with their ground state (30 atoms, 24 k-points, further k-points of its own for the field's response): 19 s on 16 vCPUs (AMD EPYC).", "phonopy, phonon spectrum and thermal properties from given force constants (30 atoms): 17 s on 4 vCPUs (AMD EPYC).", "phonopy, phonon density of states from given force constants (30 atoms): 8 s on 4 vCPUs (AMD EPYC).", "Together these used 28 vCPU-hours."]}}